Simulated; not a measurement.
{"formula": "Rb2(OH)Br", "space_group": "P2_1/m", "property": "point defect", "of": {"defect": "N on O's site"}, "method": {"name": "r²SCAN+rVV10 supercell at one k-point, searched from several starting structures in PBEsol, corrected for its size, and set against HSE06's band edges", "program": "VASP 6.6.1, with our DFT code for the band edges and the permittivity, and pydefect 0.10.1 for the correction", "known_error": "Twenty-four acceptors' levels were 0.26 eV from measured ones on average, and mostly too deep; formation energies were 0.5 eV off for Schottky and Frenkel pairs, nearly all in halides, and a like calculation of neutral oxygen vacancies was 0.8 eV off."}, "notes": ["Charges from +3 to −1 were calculated, in a supercell of 50 atoms whose images lie 10.3 Å apart. There, at one mean-value k-point, away from Γ, VASP relaxed 18 defect structures with PBEsol, and then, with r²SCAN+rVV10, the best at each charge that the defect held. A relaxation stops, often at its first step in the second functional, once it is predicted to gain under 4 meV more in the first or 8 meV in the second, and that gain is counted. One that runs out of steps may have up to 50 meV left. The size correction (after Kumagai and Oba) uses a static permittivity of 4.9 to 6.2 by axis.", "Only the nearest neighbours are listed, so longer bonds may be left out.", "The remaining notes are on the crystal's structure and ground state.", "The gap in r²SCAN+rVV10 is typically 20 to 30% too narrow, by our tests."], "caution": "Some of these results are doubtful; see the notes after them.", "values": {"stable_charges": null, "transition_levels": null, "formation_energy_with_fermi_level_at_valence_band_top_eV": null, "formation_energy_with_fermi_level_in_mid_gap_eV": null}, "structure": {"cell": {"a": 6.848, "b": 4.43, "c": 8.845, "beta": 108.38}, "sites": [["Rb", "2e", 0.207, 0.25, 0.3831], ["Rb", "2e", 0.2175, 0.25, 0.9643], ["O", "2e", 0.808, 0.25, 0.8291], ["H", "2e", 0.6595, 0.25, 0.7886], ["Br", "2e", 0.6764, 0.25, 0.3016]], "relaxed_in": "r²SCAN+rVV10", "starting_structure": "a calculated one from the Materials Project"}, "ground_state": {"method": "r²SCAN+rVV10", "program": "our DFT code", "energy_above_hull_meV_per_atom": 9, "magnetic_order": "none"}, "notes_on_the_results": {"notes": ["The band edges are HSE06's, by our DFT code, 5.0 eV apart. Aligned by the mean electrostatic potential, HSE06's valence-band top lies 0.76 eV below r²SCAN+rVV10's, and its conduction-band bottom 0.30 eV above r²SCAN+rVV10's, whose gap is 3.99 eV with the supercell's settings. Unless it is said below, a deep level stays put while those edges move, so its depth changes by that edge's shift.", "The defect's levels aren't settled, since at a charge of +3 and +1 a run didn't finish or didn't settle.", "The study goes on without counting those runs of the defect, so none of the numbers below is settled. That leaves no calculated state at a charge of +3, though one there may be stable. It may lie far lower, so any formation energy below may be far too high, and any charge beyond those that were calculated is a guess. As the Fermi level rises through the gap, the defect's charge goes from +2 to 0, then −1. (+2/0) lies 2.01 eV above the valence-band top and 3.04 eV below the conduction-band bottom. It takes more than one electron at once (negative U), and there the charge +1 lies 0.76 eV higher. (0/−1) lies 4.17 eV above the valence-band top and 0.88 eV below the conduction-band bottom. A missing state could only deepen the acceptor level.", "At a charge of −1, it has 1 H at 1.04 Å, where O had 1 H at 0.97 Å. At a charge of 0, with one unpaired electron and 89% of the atoms' spin on one N, it has 1 H at 1.04 Å, where O had 1 H at 0.97 Å. At a charge of +2, with one unpaired electron and 95% of the atoms' spin on one N and one O, it has 1 H at 1.05 Å, where O had 1 H at 0.97 Å, and lies 0.6 Å off the site, and one H atom has moved 3.9 Å off its site.", "Formation energy, not settled: 2.20 eV with the Fermi level in mid-gap (−1.82 eV at the valence-band top and 1.33 eV at the conduction-band bottom), under the conditions of growth that favour the defect most, with chemical potentials, counted from the elements at 0 K, of −1.03 eV for N and −3.66 eV for O, in equilibrium with H₂ gas at 1000 K and 1 bar, N₂ gas at 1000 K and 1 bar, elemental Rb and solid RbOH from the Materials Project. Where the energy is below zero, the defect would form until it had moved the Fermi level. These energies put the crystal 9 meV per atom above its competing phases of other formulas, which is within the functional's error, so it is taken as level with them, which narrows the chemical potentials' range or fixes them.", "At a charge of −1 the defect can capture a hole from the valence-band top, which frees 4.17 eV. Its luminescence isn't settled, since its levels aren't, so these numbers are only for information. The atoms then move, by 3.7 amu^½ Å in mass-weighted distance, and give 0.75 eV to phonons, so the emission peaks at 3.42 eV. Of that relaxation, 0.41 eV is the correction for the cell's size, mostly for the ions' polarisation beyond it. The motion and its forces are only those within the cell. By the forces that set off that motion, the phonons' mean energy is 25 meV, and so the Huang–Rhys factor is 30. That makes the band 0.32 eV wide at half its height in the cold, and 0.48 eV at 300 K. The two states' parabolas cross 3.9 eV up, which is the classical barrier to capture without light. Any error in HSE06's gap passes into these energies.", "At a charge of +3 and +1 at least one starting structure didn't settle, or rearranged the whole cell, and is left out."]}, "run_times": {"this_property": ["Our DFT code, r²SCAN single point, 2 runs (10 atoms): 7 s (36 k-points) and 13 s (144 k-points) on 4 vCPUs (AMD EPYC).", "Our DFT code, r²SCAN single point with band energies (10 atoms, 36 k-points, bands at 96 k-points): 9 s on 16 vCPUs (AMD EPYC).", "Our DFT code, r²SCAN single point with band energies (10 atoms, 36 k-points, bands at 37 k-points): 7 s on 4 vCPUs (AMD EPYC).", "Our DFT code, HSE06 single point with band energies (10 atoms, 30 k-points, bands at 3 k-points): 73 s on 16 vCPUs (Intel Xeon).", "Our DFT code, r²SCAN single point with band energies (10 atoms, 80 k-points, bands at 4 k-points): 9 s on 4 vCPUs (Intel Xeon).", "Our DFT code, r²SCAN DFPT Γ-point phonons, permittivity and Born charges with their ground state (10 atoms, 36 k-points, further k-points of its own for the field's response): 23 s on 16 vCPUs (Intel Xeon).", "pydefect, finite-size charge corrections, 14 runs: 2 to 3 s each on 4 vCPUs (AMD EPYC), summing to 37 s.", "Its runs, timed or not, include those on the perfect crystal, and any on an element, but not those behind its hull of competing phases."]}}